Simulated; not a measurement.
{"formula": "IrO3", "space_group": "P6_322", "property": "surface energy and work function", "of": {"face": "(0 0 0 1)", "termination": "half a plane of O, with Ir at 1.09 Å beneath it as cut"}, "method": {"name": "r²SCAN on a slab", "program": "dft", "known_error": "In our r²SCAN tests, work functions were 0.2 eV too low on average and up to 0.7 (37 faces of 16 crystals), and five elements' mean surface energies within 21% of measurement; compounds' are untested."}, "notes": ["The surface stress is rough: in our test on one face of a metal, it went from 0.8 to 1.9 N/m with the mesh and the thickness.", "The cut leaves half of one plane on each side, and a face that ends in a whole plane can have very different values.", "The cut breaks 15.6 Ir–O (1.90 Å) bonds per nm², for the two new faces together.", "The slab is bare and stoichiometric. A learned potential (PET-OMat) chose its cut and starting positions, from which r²SCAN relaxed it. A reconstruction may have been missed, and no other thickness was tried.", "The values leave out spin–orbit coupling."], "caution": "Some of these results are doubtful; see the notes after them.", "structure": {"cell": {"a": 4.719, "c": 4.338}, "sites": [["Ir", "2c", "1/3", "2/3", 0.25], ["O", "6g", 0.3378, 0, 0]], "relaxed_in": "r²SCAN", "starting_structure": "a calculated one from the Alexandria database", "slab": {"atoms": 48, "thickness_A": 13.0, "surface_cell": {"a": 4.72, "b": 8.17, "gamma": 90.0}}}, "values": {"surface_energy_J_per_m2": 1.43, "work_function_eV": 6.95, "tensile_surface_stress_averaged_over_directions_N_per_m": -0.7, "outer_atoms_move_out_from_slab_middle_A": {"O": {"least": -0.06, "greatest": 0.49}}}, "ground_state": {"method": "r²SCAN", "program": "dft", "energy_above_hull_meV_per_atom": 106, "magnetic_order": "none"}, "notes_on_the_results": {"notes": ["Relaxing moves O atoms by up to 1.7 Å, so the values are of a face that has rearranged, and may no longer end as it was cut."]}, "run_times": {"this_property": ["The learned potential PET-OMat, first guess at the structure, which DFT may not use (8 atoms): 10 s on 4 vCPUs (AMD EPYC).", "The learned potential PET-OMat, screening and relaxations of candidate slabs, 3 runs (at most 112 atoms): from 65 s (1 face) to 4.8 min (12 faces) on 16 vCPUs, summing to 7.8 min.", "r²SCAN relaxation in a fixed cell, 4 runs (cell with vacuum): from 38 s (24 atoms, 72 k-points, 6 steps) to 5.7 min (64 atoms, 32 k-points, 11 steps) on 16 vCPUs (Intel Xeon), summing to 13 min.", "r²SCAN single point, 6 runs: from 30 s (16 atoms, 1,260 k-points) to 2.7 min (32 atoms, 108 k-points, cell with vacuum) on 16 vCPUs (Intel Xeon), summing to 9.2 min.", "r²SCAN single point, 2 runs (8 atoms): 59 s (2,496 k-points) and 1.8 min (2,376 k-points) on 4 vCPUs (Intel Xeon).", "Together these used 8.1 vCPU-hours.", "These runs were for 4 cuts of its faces together."]}}